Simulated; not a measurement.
{"formula": "SmNiSi3", "space_group": "Cmmm", "property": "electric field gradients and quadrupole couplings", "method": {"name": "r²SCAN", "program": "our DFT code", "known_error": "In our tests on 74 crystals, 83 quadrupole couplings of various elements lay typically 10% from the measured ones, and within 25% four times in five, though small ones can be far off."}, "notes": ["The gradients are for atoms at rest. Vzz is the tensor's principal value of largest size. A coupling is the size of eQVzz/h, for the isotope's tabulated quadrupole moment Q (Stone, IAEA, INDC(NDS)-0833, 2021). A site's number counts its element's sites in the structure's order.", "The gradient at Ni is less sure than the known error says. In our repeats of gradients over 0.3 × 10²¹ V/m² that passed our other checks, our DFT code's and VASP's sizes differed by over a quarter at 17 of 48 sites of Ni and 12 of 44 of Ir, against 4% of all others.", "In our tests on five metals of lanthanides with 4f in the core, each relaxed in both codes, our DFT code's and VASP's gradients at atoms other than the lanthanide and Pt differed by up to a quarter, and small ones and their asymmetries by more.", "Any hyperfine field from the 4f moments of Sm is left out.", "The remaining notes are on the crystal's structure and ground state.", "Sm is calculated as trivalent, with its 4f electrons held in the core, so their moment and levels are left out. Its PAW file is pslibrary's, regenerated with an added f projector that was set by agreement with VASP."], "caution": "Some of these results are doubtful; see the notes after them.", "values": {"sites": {"Sm": {"Vzz_1e21_V_per_m2": null}, "Ni": {"Vzz_1e21_V_per_m2": -2.97, "asymmetry": 0.23, "Vzz_axis": "along b (towards a neighbouring Si)", "isotope": "61Ni", "quadrupole_coupling_size_MHz": 11.6, "highest_NQR_line_MHz": 5.87}, "Si1": {"Vzz_1e21_V_per_m2": 4.76, "asymmetry": 0.71}, "Si2": {"Vzz_1e21_V_per_m2": 5.41, "asymmetry": 0.51}, "Si3": {"Vzz_1e21_V_per_m2": 2.54, "asymmetry": 0.29}}}, "structure": {"cell": {"a": 3.962, "b": 21.091, "c": 4.008}, "sites": [["Sm", "4i", 0, 0.1683, 0], ["Ni", "4j", 0, 0.3914, 0.5], ["Si", "4i", 0, 0.4442, 0], ["Si", "4j", 0, 0.0558, 0.5], ["Si", "4j", 0, 0.2826, 0.5]], "relaxed_in": "r²SCAN", "starting_structure": "a calculated one from the Materials Project"}, "ground_state": {"method": "r²SCAN", "program": "our DFT code", "energy_above_hull_meV_per_atom": 0, "magnetic_order_without_4f_moments": "none"}, "notes_on_the_results": {"notes": ["In 10²¹ V/m², Vzz comes out as +3.37 (asymmetry 0.82) at Sm. That isn't given as a value, since the 4f electrons are frozen as a round shell, which leaves out their own gradient.", "By Löwdin's projections, Ni's d orbitals hold 8.89 electrons, and dxy + dx²−y² − (dxz + dyz)/2 − dz² is −0.08, with z along the axis of Vzz. These counts move charge from anions to cations, so they compare only between sites with like neighbours, and to about 0.03 electron. A positive imbalance makes Vzz more positive, but uneven p orbitals, which aren't counted, often outweigh it.", "At Si1, Si2 and Si3, a coarser mesh of k-points may change the gradient by up to a quarter, or by 0.04 × 10²¹ V/m² where it is small.", "Where the asymmetry is near 1, Vzz's sign and axis say little."]}, "run_times": {"this_property": ["Our DFT code, r²SCAN single point with electric field gradients, 2 runs (10 atoms): 15 s (1,404 k-points) and 24 s (2,520 k-points) on 16 vCPUs (AMD EPYC).", "Our DFT code, r²SCAN single point (10 atoms, 560 k-points): 26 s on 4 vCPUs (AMD EPYC).", "Together these used 12 vCPU-minutes."]}}